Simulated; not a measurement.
{"formula": "Rb3Tl2I5", "space_group": "C2/m", "property": "point defect", "of": {"defect": "interstitial Tl"}, "method": {"name": "HSE06 supercell at one k-point, with the atoms held where r²SCAN+rVV10 left them after a search in PBEsol, and corrected for its size", "program": "VASP 6.6.1, with our DFT code for the band gap and the permittivities, and pydefect 0.10.1 for the correction"}, "notes": ["Charges from +1 to −1 were calculated, in a supercell of 50 atoms whose images lie 12.4 Å apart. There, at one mean-value k-point, away from Γ, VASP relaxed ten defect structures with PBEsol, and then, with r²SCAN+rVV10, the best at each charge that the defect held. A relaxation stops, often at its first step in the second functional, once it is predicted to gain under 4 meV more in the first or 8 meV in the second, and that gain is counted. One that runs out of steps may have up to 50 meV left. The size correction (after Kumagai and Oba) uses a static permittivity of 6.9 to 8.9 by axis.", "Each charge's spin was chosen at a k-point that splits degenerate levels, and in PBEsol unless another came close there, so a higher one may be the true one. Only its likeliest places were calculated, so a lower one may have been missed. Only the nearest neighbours are listed, so longer bonds may be left out.", "In such a compound of Tl, HSE06's gap may be too wide as well as too narrow, and the levels' depths err with it.", "The remaining notes are on the crystal's structure and ground state.", "Without spin–orbit coupling, the gap in r²SCAN+rVV10 of a halide of Tl or Pb is typically about 10% too narrow.", "With spin–orbit coupling a gap in r²SCAN+rVV10 is usually too narrow, so it needn't be nearer the real one than the gap without."], "structure": {"cell": {"a": 16.777, "b": 5.072, "c": 12.377, "beta": 119.38}, "sites": [["Rb", "2a", 0, 0, 0], ["Rb", "4i", 0.2038, 0, 0.7958], ["Tl", "4i", 0.4021, 0, 0.5961], ["I", "2c", 0, 0, 0.5], ["I", "4i", 0.1962, 0, 0.3111], ["I", "4i", 0.402, 0, 0.1075]], "relaxed_in": "r²SCAN+rVV10", "starting_structure": "a calculated one from the Alexandria database"}, "values": {"host_band_gap_eV": 3.81, "stable_charges": [1, 0, -1], "transition_levels": [{"charges": "+1/0", "above_valence_band_eV": 2.61, "below_conduction_band_eV": 1.19}, {"charges": "0/-1", "above_valence_band_eV": 3.1, "below_conduction_band_eV": 0.71}]}, "ground_state": {"method": "r²SCAN+rVV10", "program": "our DFT code", "energy_above_hull_meV_per_atom": 13, "magnetic_order": "none"}, "notes_on_the_results": {"notes": ["VASP then ran HSE06 on four of the defect's structures and on the perfect cell, with the atoms held. Those are the states that were stable in r²SCAN or might become so, and the hybrid hasn't tested any other charge. The valence-band top is the perfect cell's highest level, moved by r²SCAN's step from its k-point to the true top, and the gap of 3.8 eV is HSE06's by our DFT code. These values leave out spin–orbit coupling, which narrows the ground state's gap by 0.44 eV.", "As the Fermi level rises through the gap, the defect's charge goes from +1 to 0, then −1. (+1/0) lies 2.61 eV above the valence-band top and 1.19 eV below the conduction-band bottom. (0/−1) lies 3.10 eV above the valence-band top and 0.71 eV below the conduction-band bottom.", "Counting from the valence-band top, the study from r²SCAN+rVV10's energies, in the same gap, has (+1/0) at 2.52 eV; (0/−1) at 3.05 eV.", "At a charge of +1, it has 4 I at 3.20 to 3.35 Å, 2 Tl at 3.32 Å and 2 Rb at 3.64 Å. At a charge of 0, with one unpaired electron and 72% of the atoms' spin on two Tl, it has 1 Tl at 3.13 Å, 3 I at 3.29 Å and 3 Rb at 3.79 to 3.92 Å, and one Tl atom has moved 1.5 Å away from it. At a charge of −1, it has 2 Tl at 3.11 to 3.32 Å, 3 I at 3.35 to 3.39 Å and 2 Rb at 3.96 Å, and one Tl atom has moved 1.6 Å away from it.", "At a charge of −1, besides the usual starting structures, one of the structures began with this Tl in the void that it takes at a charge of +1, and one in another void that was used for the positive charges. In r²SCAN+rVV10 the best structure at −1 came from such a starting structure. Each new best structure was then relaxed at the charges beside its own too, and gave nothing clearly lower there. At −1, r²SCAN+rVV10 relaxed more than one structure, and the first was kept unless another lay over 0.05 eV lower, both with and without the size correction. At −1 the hybrid was also run on a structure that r²SCAN+rVV10 puts close to its best, and took the lower by its own energies, which needn't be r²SCAN+rVV10's choice."], "on_the_method": {"known_error": "This sort of defect wasn't checked systematically, but donors' levels deeper than 0.1 eV were 0.3 eV from measured ones on average, and anion vacancies' 0.5 eV."}}, "run_times": {"this_property": ["Our DFT code, r²SCAN single point, 2 runs (10 atoms): 10 s (20 k-points) and 22 s (108 k-points) on 4 vCPUs (Intel Xeon).", "Our DFT code, r²SCAN single point with band energies (10 atoms, 20 k-points, bands at 62 k-points): 12 s on 16 vCPUs (Intel Xeon).", "Our DFT code, r²SCAN single point with band energies, 2 runs (10 atoms): 16 s (54 k-points, bands at 4 k-points) and 44 s (20 k-points, bands at 44 k-points) on 4 vCPUs (Intel Xeon).", "Our DFT code, HSE06 single point with band energies (10 atoms, 16 k-points, bands at 4 k-points): 77 s on 16 vCPUs (AMD EPYC).", "Our DFT code, r²SCAN DFPT Γ-point phonons, permittivity and Born charges with their ground state (10 atoms, 20 k-points, further k-points of its own for the field's response): 71 s on 16 vCPUs (Intel Xeon).", "pydefect, finite-size charge corrections, 13 runs: 1 to 4 s each on 4 vCPUs, summing to 28 s.", "Its runs, timed or not, include those on the perfect crystal, and the semilocal search for the defect's structures."]}}